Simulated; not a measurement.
{"formula": "Rb2HgPb", "space_group": "Cmcm", "property": "spin–orbit splittings at the band edges", "method": {"name": "r²SCAN with spin–orbit coupling", "program": "dft", "known_error": "In our tests on 11 semiconductors with no atom heavier than tellurium, r²SCAN's split-off energies were typically 5% under the measured ones (in Carrier and Wei, arXiv:cond-mat/0403409), while its gaps are usually too narrow, and its spin splittings have had only one test against measurement (Sakano et al., arXiv:1205.3005)."}, "notes": ["The bands, and so the gap, were made self-consistent with spin–orbit coupling, with no atom moved.", "The crystal has an inversion, which with time reversal keeps every level twofold, so no band's spins are split.", "Coordinates of k are in the reciprocal axes of the conventional cell.", "The remaining notes are on the crystal's structure and ground state.", "Without spin–orbit coupling, the gap in r²SCAN of a compound of Pb, Bi or Po can be far wider than the real one, as it is in PbTe and Bi₂Te₃."], "values": {"r²SCAN_gap_without_the_coupling_eV": 0.34, "r²SCAN_gap_with_the_coupling_eV": 0.44, "valence_top_at": "near k = (0, 0.35, 0.35)", "conduction_bottom_at": "near k = (0, 0, 0.07)", "valence_spin_splitting_meV": 0, "valence_spin_splitting_coefficient_α_eV_Å": 0, "conduction_spin_splitting_meV": 0, "conduction_spin_splitting_coefficient_α_eV_Å": 0}, "structure": {"cell": {"a": 11.489, "b": 8.51, "c": 7.037}, "sites": [["Rb", "8g", 0.1697, 0.3381, 0.25], ["Hg", "4a", 0, 0, 0], ["Pb", "4c", 0, 0.7344, 0.25]], "relaxed_in": "r²SCAN", "starting_structure": "a calculated one from the Alexandria database"}, "ground_state": {"method": "r²SCAN", "program": "dft", "energy_above_hull_meV_per_atom": 6, "magnetic_order": "none"}, "notes_on_the_results": {"notes": ["Without the coupling, neither edge is a threefold level that lies clear of the other bands, so no split-off energy is given."]}, "run_times": {"this_property": ["r²SCAN+SOC single point with band energies (8 atoms, 48 k-points, with a search for the band edges over many further k-points): 12 s on 16 vCPUs (Intel Xeon)."]}}